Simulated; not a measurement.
{"formula": "Ag2CdSiTe3S", "space_group": "Cm", "property": "electric field gradients and quadrupole couplings", "method": {"name": "r²SCAN+rVV10", "program": "dft", "known_error": "In our tests on 74 crystals, 83 quadrupole couplings of various elements lay typically 10% from the measured ones, and within 25% four times in five, though small ones can be far off."}, "notes": ["The gradients are for atoms at rest. Vzz is the tensor's principal value of largest size. A coupling is the size of eQVzz/h, for the isotope's tabulated quadrupole moment Q (Stone, IAEA, INDC(NDS)-0833, 2021). A site's number counts its element's sites in the structure's order.", "Spin–orbit coupling is left out, which can move the gradients at and beside Te. In our tests it moved some heavy elements' by next to nothing, and Bi's in Bi₂Se₃ by over half.", "The remaining notes are on the crystal's structure and ground state.", "r²SCAN+rVV10 puts Cu's and Ag's filled d levels too high, so such a compound's gap is typically 0.6 to 1.1 eV too narrow, and can close."], "values": {"sites": {"Ag": {"Vzz_1e21_V_per_m2": -4.71, "asymmetry": 0.42}, "Cd": {"Vzz_1e21_V_per_m2": 7.53, "asymmetry": 0.28}, "Si": {"Vzz_1e21_V_per_m2": -0.65, "asymmetry": 0.5}, "Te1": {"Vzz_1e21_V_per_m2": 39.1, "asymmetry": 0.3}, "Te2": {"Vzz_1e21_V_per_m2": 39.9, "asymmetry": 0.66}, "S": {"Vzz_1e21_V_per_m2": 10.1, "asymmetry": 0.28, "Vzz_axis": "towards a neighbouring Si", "isotope": "33S", "quadrupole_coupling_size_MHz": 16.9, "highest_NQR_line_MHz": 8.57}}}, "structure": {"cell": {"a": 8.512, "b": 8.705, "c": 7.389, "beta": 124}, "sites": [["Ag", "4b", 0, 0.221, 0], ["Cd", "2a", 0.5042, 0, 0.465], ["Si", "2a", 0.0198, 0, 0.4628], ["Te", "2a", 0.6597, 0, 0.2077], ["Te", "4b", 0.1175, 0.2275, 0.7153], ["S", "2a", 0.1288, 0, 0.2621]], "relaxed_in": "r²SCAN+rVV10", "starting_structure": "a calculated one from the Open Quantum Materials Database"}, "ground_state": {"method": "r²SCAN+rVV10", "program": "dft", "energy_above_hull_meV_per_atom": 63, "magnetic_order": "none"}, "notes_on_the_results": {"notes": ["By Löwdin's projections, S's p orbital along the axis of Vzz holds 1.38 electrons, and the two across it 1.74 each on average. These counts move charge from anions to cations, so they compare only between sites with like neighbours, and to about 0.03 electron. In our tests such counts followed large changes of a gradient, but not always those of about 10%."]}, "run_times": {"this_property": ["r²SCAN+rVV10 single point with electric field gradients (8 atoms, 180 k-points): 30 s on 4 vCPUs (AMD EPYC).", "r²SCAN+rVV10 single point (8 atoms, 180 k-points): 43 s on 4 vCPUs (AMD EPYC).", "Together these used 4.9 vCPU-minutes."]}}